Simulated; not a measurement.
{"formula": "Y6Zn5In", "space_group": "Immm", "property": "relaxed structure and formation energy", "method": {"name": "r²SCAN", "program": "dft", "known_error": "On alloys and other crystals with few anions or none in our tests, it missed measured formation enthalpies by 0.05 eV per atom and volumes by 1.5% on average. Its competing phases and elements may have used any of our builds. Put on one zero, their energies agreed within 0.13 meV per atom in nine of ten, but about one magnetic run in fifty ended in another state."}, "notes": ["A learned potential took the relaxation's first steps, and DFT finished it. No distortion of lower symmetry was looked for, except any that an order of spins or orbitals brings, so the crystal may be unstable against one.", "The hull is built from a list of measured and predicted phases of these elements, in the same method. Most of those were relaxed by a learned potential and then loosely by DFT, which in a few left the potential's cell as it was.", "In our tests the cohesive energies of 22 transition metals missed by 0.4 eV per atom on average, and a compound carries its elements' errors in proportion.", "The states at the Fermi level are averaged over about 0.1 eV.", "A label such as Y1 counts that element's sites, in the structure's order.", "The formation energy is relative to hcp Y (ferromagnetic in r²SCAN, unlike the real metal; the moments lower that metal by about 40 meV per Y atom), hcp Zn and tetragonal In.", "Our list of phases has no other structure of this formula, so none was compared."], "values": {"formation_energy_eV_per_atom": -0.424, "energy_above_hull_meV_per_atom": 13, "cohesive_energy_eV_per_atom": 3.3, "band_gap_eV": 0.0, "states_at_fermi_level_per_eV_per_atom": 0.83, "unenhanced_sommerfeld_coefficient_mJ_per_K2_per_mol_of_atoms": 1.97, "density_g_per_cm3": 5.78, "volume_Å3_per_atom": 23.35, "magnetic_order": "none", "dimensions_of_bonding": 3, "is_polar": false, "nearest_neighbours_Å": {"Y–Zn": 3.07, "Y–In": 3.17}, "neighbours": {"Y1": "6 Zn (2 at 3.07, 2 at 3.08 and 2 at 3.15 Å), 2 In at 3.17 Å and 5 Y (1 at 3.45 and 4 at 3.64 Å)", "Y2": "7 Zn at 3.07 to 3.15 Å, 1 In at 3.19 Å and 6 Y at 3.51 to 3.70 Å", "Zn1": "8 Y (4 at 3.07 and 4 at 3.15 Å)", "Zn2": "8 Y (4 at 3.08 and 4 at 3.09 Å) [cube]", "Zn3": "8 Y (2 at 3.07, 4 at 3.14 and 2 at 3.15 Å)", "In": "8 Y (4 at 3.17 and 4 at 3.19 Å)"}, "shortest_distances_of_other_pairs_Å": {"Zn–In": 3.58, "Zn–Zn": 3.6}, "lowest_mixture_of_other_formulas": [{"formula": "YZn", "space_group": "Pm-3m", "share_of_atoms": 0.667, "formation_energy_eV_per_atom": -0.385, "structure_is_from": "the Materials Project"}, {"formula": "Y3In2", "space_group": "I4/mcm", "share_of_atoms": 0.208, "formation_energy_eV_per_atom": -0.592, "structure_is_by_analogy": true}, {"formula": "YZn2", "space_group": "Imma", "share_of_atoms": 0.125, "formation_energy_eV_per_atom": -0.453, "structure_is_by_analogy": true}], "energy_above_that_mixture_meV_per_atom": 13}, "structure": {"cell": {"a": 5.082, "b": 7.231, "c": 15.246}, "sites": [["Y", "4g", 0, 0.2388, 0], ["Y", "8l", 0, 0.2558, 0.3293], ["Zn", "2b", 0, 0.5, 0.5], ["Zn", "4i", 0, 0, 0.1675], ["Zn", "4j", 0.5, 0, 0.335], ["In", "2c", 0.5, 0.5, 0]], "relaxed_in": "r²SCAN", "before_relaxation": {"source": "a calculated one from the Alexandria database", "space_group": "Immm", "cell": {"a": 5.098, "b": 7.27, "c": 15.317}, "sites": [["Y", "4g", 0, 0.2387, 0], ["Y", "8l", 0, 0.2558, 0.3293], ["Zn", "2b", 0, 0.5, 0.5], ["Zn", "4i", 0, 0, 0.1676], ["Zn", "4j", 0.5, 0, 0.3352], ["In", "2c", 0.5, 0.5, 0]]}}, "notes_on_the_results": {"notes": ["The relaxed crystal is itself among the listed phases, one from Alexandria.", "No lower state came from starting with parallel or opposed spins."]}, "run_times": {"relaxation_and_ground_state": ["The learned potential PET-MAD, first guess at the structure, which DFT may not use (12 atoms): 10 s on 4 vCPUs (AMD EPYC).", "r²SCAN single point, 9 runs (12 atoms): from 10 s (135 k-points, light settings) to 39 s (135 k-points, spin-polarised, light settings) on 4 vCPUs (AMD EPYC), summing to 3.8 min.", "r²SCAN single point, 3 runs: from 9 s (12 atoms, 320 k-points) to 16 s (24 atoms, 64 k-points, spin-polarised, light settings) on 16 vCPUs (AMD EPYC), summing to 41 s.", "r²SCAN relaxation (12 atoms, 135 k-points, 4 steps): 8 s on 16 vCPUs (AMD EPYC).", "r²SCAN single point with band energies (12 atoms, 160 k-points, bands at 162 k-points): 17 s on 16 vCPUs (AMD EPYC).", "Together these used 34 vCPU-minutes."]}}